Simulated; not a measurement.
{"formula": "Zr2Ru", "space_group": "P4/mmm", "property": "plasma frequency and Fermi velocity", "method": {"name": "r²SCAN", "program": "The DFT code and BoltzTraP2 26.3.1", "known_error": "In our tests on 28 metals, its plasma frequencies missed the measured ones by 13% in the median and were mostly too high, most of all in the magnets Fe and FeSn, at 1.7 and 2.6 times the measured."}, "notes": ["BoltzTraP2 interpolated the bands from 424 irreducible k-points. The sums over the Fermi surface are at 300 K, without spin–orbit coupling. The plasma frequency is Drude's, unscreened. All electrons are taken to have one mean free path λ, which isn't calculated. Correlations that make electrons heavier are left out."], "structure": {"cell": {"a": 3.272, "c": 10.726}, "sites": [["Zr", "1a", 0, 0, 0], ["Zr", "1d", 0.5, 0.5, 0.5], ["Zr", "2g", 0, 0, 0.3024], ["Ru", "2h", 0.5, 0.5, 0.1512]], "relaxed_in": "r²SCAN", "starting_structure": "a calculated one, made by putting other elements into a structure from the Materials Project or the Crystallography Open Database and relaxing it with the learned potential PET-OMat"}, "values": {"plasma_frequency_eV": 4.17, "rms_fermi_velocity_1e5_m_per_s": 4.78, "resistivity_times_mean_free_path_1e-16_ohm_m2": 14.2, "lowest_plasma_frequency_eV": 3.41, "highest_plasma_frequency_eV": 4.5, "resistivity_times_mean_free_path_along_best_axis_1e-16_ohm_m2": 12.2, "resistivity_times_mean_free_path_along_worst_axis_1e-16_ohm_m2": 21.2}, "ground_state": {"method": "r²SCAN", "program": "dft", "energy_above_hull_meV_per_atom": 22, "magnetic_order": "none"}, "notes_on_the_results": {"notes": ["The plasma frequency is 4.50 eV in the ab plane and 3.41 along c, with a root mean square of 4.17. On their own k-mesh, these sums have 0.56 states per eV and atom at the Fermi level.", "The resistivity times λ is 12.2 × 10⁻¹⁶ Ω m² in the ab plane and 21.2 along c, with a harmonic mean of 14.2."]}, "run_times": {"this_property": ["r²SCAN single point with band energies, 2 runs (6 atoms, 392 k-points): 9 s (bands at 72 k-points) and 19 s (bands at 180 k-points) on 4 vCPUs (AMD EPYC).", "r²SCAN single point with band energies, 3 runs (6 atoms, 392 k-points): from 8 s (bands at 320 k-points) to 14 s (bands at 424 k-points) on 16 vCPUs (AMD EPYC), summing to 31 s.", "BoltzTraP2, band interpolation and Boltzmann transport, 3 runs (6 atoms, 6 bands): from 4 s (72 irreducible k-points) to 5 s (180 irreducible k-points) on 4 vCPUs (Intel Xeon), summing to 13 s.", "Together these used 11 vCPU-minutes."]}}